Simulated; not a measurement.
{"formula": "CeO2", "space_group": "Fm-3m", "property": "a dopant's or impurity's charge states, levels and formation energy", "of": {"defect": "interstitial B"}, "series": ["Guests between the atoms in CeO2 (Fm-3m)", "B between the atoms in different crystals"], "results": {"r²SCAN": {"method": {"name": "r²SCAN supercell at one k-point, searched from several starting structures in PBEsol, corrected for its size, and set against HSE06's band edges, with the energies of the states that are stable or nearly so from a larger supercell of 117 atoms", "program": "VASP 6.6.1 for the supercells and the alignment of the band edges, and our DFT code for the host's permittivities, gap in HSE06 and competing phases, with our own scripts for the search, the relaxations and the size correction", "known_error": "As it's run here, against 10 measured levels of interstitials (all in Si or Ge), this method was 0.08 eV off on average, or 7% of the gap (18% at worst), where guessing mid-gap is 27% off. Any that it didn't find in the gap (2) count as at its edge. That passed our mark. The tests of the method as it's run here weren't blind: the calculation, and our rules for which values count, were refined after results on those cases had been seen, though nothing was fitted to them. Formation energies were checked only for 8 interstitial 3d metals in Si, and were 0.43 eV (16%) from measured ones on average, and mostly too low.", "formation_energies": "They are VASP's, all lowered by 0.17 eV, which is our DFT code's difference from it on single points at a charge of +3, each with its own elements. That is because VASP's PAW files here are lighter."}, "values": {"host_band_gap_in_HSE06_eV": 3.63, "stable_charges": [3, 2, 1], "further_charges_may_be_stable": true, "transition_levels": [{"charges": "+3/+2", "rests_on": "the carrier's orbital in the distorted cell without it, which avoids self-interaction", "above_valence_band_eV": 2.91, "below_conduction_band_eV": 0.72, "kind": "electron localised at the defect"}, {"charges": "+2/+1", "above_valence_band_eV": null, "below_conduction_band_eV": null}], "formation_energy_with_fermi_level_at_valence_band_top_eV": {"+3": -7.51, "+2": -4.6, "+1": null}, "formation_energy_with_fermi_level_in_mid_gap_eV": -2.07, "growth_for_these_energies": {"chemical_potentials_from_elements_at_0_K_eV": {"B": 0.0}}, "unpaired_electrons": {"+3": 0, "+2": 1}, "capture_of_a_carrier": {"charge_before": 2, "captures": "hole", "zero_phonon_line_eV": 2.91, "relaxation_energy_eV": 0.63, "mean_phonon_energy_meV": 66, "huang_rhys_factor": 9.5, "classical_barrier_to_nonradiative_capture_eV": 2.07, "emission_peak_if_radiative_eV": 2.28, "emission_width_at_300_K_eV": 0.52}}, "bader_charges": {"method": "Bader's partition of r²SCAN's density in our DFT code, on VASP's structures and spins, in units of e. They are usually much smaller than formal charges.", "by_the_cell's_charge": {"+3": {"guest": 2.37, "nearest_neighbours": [{"element": "O", "count": 3, "mean_charge": -1.46, "in_the_perfect_crystal": -1.2}]}}}, "second_code": {"method": "Our DFT code repeated the stable states in r²SCAN as single points on VASP's structures and spins, with its own PAW files and its own energies of the elements. It then searched each for a lower electronic state, with the spin free and the atoms held. The structures, the band edges, any change in a larger supercell and any hydrogen-like estimate are taken from the first calculation, so those aren't checked. For a localised carrier only the closed shell at its structure was repeated, since its energy is taken from that.", "levels_above_valence_band": {"(+3/+2)": {"VASP_eV": 2.91, "dft_eV": 2.93, "difference_as_percent_of_the_gap": 0.7}}, "formation_energy_from_the_elements_in_mid_gap": {"VASP_eV": -1.91, "dft_eV": -2.07, "difference_as_percent": -8.7}, "search_by_charge": {"+3": "It found no state more than 0.05 eV lower."}}}, "HSE06": {"method": {"name": "HSE06 supercell at one k-point, with the atoms relaxed from where r²SCAN left them after a search in PBEsol, and also from where the other hybrid did, and corrected for its size, with r²SCAN's changes of energy in a larger supercell of 117 atoms", "program": "Our DFT code, after the semilocal runs in VASP 6.6.1, with our own scripts for the search, the relaxations and the size correction", "known_error": "As it's run here, against 9 measured levels of interstitials (all in Si or Ge), this method was 0.13 eV off on average, or 12% of the gap (28% at worst), where guessing mid-gap is 26% off. Any that it didn't find in the gap (2) count as at its edge. That missed our pass mark, since it lacked over a fifth of the levels. It gave no value for 1 more. The tests of the method as it's run here weren't blind: the calculation, and our rules for which values count, were refined after results on those cases had been seen, though nothing was fitted to them."}, "values": {"host_band_gap_eV": 3.63, "stable_charges": [3, 2, 1, 0], "further_charges_may_be_stable": true, "transition_levels": [{"charges": "+3/+2", "above_valence_band_eV": 2.65, "below_conduction_band_eV": 0.98}, {"charges": "+2/+1", "above_valence_band_eV": 2.98, "below_conduction_band_eV": 0.65}, {"charges": "+1/0", "above_valence_band_eV": null, "below_conduction_band_eV": null}], "capture_of_a_carrier": {"charge_before": 2, "captures": "hole", "zero_phonon_line_eV": 2.65, "relaxation_energy_eV": 0.76, "mean_phonon_energy_meV": 70, "huang_rhys_factor": null, "classical_barrier_to_nonradiative_capture_eV": 1.17, "emission_peak_if_radiative_eV": 1.89, "emission_width_at_300_K_eV": 0.58}}}, "DD-RSH-CAM": {"method": {"name": "DD-RSH-CAM supercell at one k-point, with the atoms relaxed from where r²SCAN left them after a search in PBEsol, and also from where the other hybrid did, and corrected for its size, with r²SCAN's changes of energy in a larger supercell of 117 atoms", "program": "Our DFT code, after the semilocal runs in VASP 6.6.1, with our own scripts for the search, the relaxations and the size correction", "known_error": "As it's run here, against 9 measured levels of interstitials (all in Si or Ge), this method was 0.23 eV off on average, or 20% of the gap (54% at worst), and mostly too high, where guessing mid-gap is 26% off. Any that it didn't find in the gap (2) count as at its edge. That missed our pass mark, since it lacked over a fifth of the levels. It gave no value for 1 more. The tests of the method as it's run here weren't blind: the calculation, and our rules for which values count, were refined after results on those cases had been seen, though nothing was fitted to them."}, "values": {"host_band_gap_eV": 5.13, "stable_charges": [3, 2, 1, 0], "further_charges_may_be_stable": true, "transition_levels": [{"charges": "+3/+2", "above_valence_band_eV": 3.0, "below_conduction_band_eV": 2.13}, {"charges": "+2/+1", "above_valence_band_eV": 3.4, "below_conduction_band_eV": 1.74}, {"charges": "+1/0", "above_valence_band_eV": null, "below_conduction_band_eV": null}], "capture_of_a_carrier": {"charge_before": 2, "captures": "hole", "zero_phonon_line_eV": 3.0, "relaxation_energy_eV": 0.89, "mean_phonon_energy_meV": 73, "huang_rhys_factor": null, "classical_barrier_to_nonradiative_capture_eV": 1.25, "emission_peak_if_radiative_eV": 2.11, "emission_width_at_300_K_eV": 0.64}}}}, "agreement": "The functionals r²SCAN, HSE06 and DD-RSH-CAM agree that this defect can turn positive (a donor level), but not on its charges: in r²SCAN it is stable at a charge of +3, +2 and +1; in HSE06 and DD-RSH-CAM at +3, +2, +1 and 0. A level counts here however deep it is, and needn't dope the crystal. In r²SCAN a state at a disputed charge isn't counted, so that difference may not be real. Further charges may be stable in each. Of the levels that can be compared, (+3/+2) differs most: r²SCAN, HSE06 and DD-RSH-CAM put it 80%, 73% and 58% of the way up their gaps, and differ by 22% of the gap. Levels that aren't settled in r²SCAN, HSE06 and DD-RSH-CAM are left out of this comparison, and may differ more. These results aren't independent: the hybrids start from r²SCAN's structures and spins, or from each other's, and try no other charge, and r²SCAN takes HSE06's band edges.", "formation_energy_from_the_elements_in_mid_gap": {"about": "The guest comes from its element at 0 K, and any atom that it replaces returns to its own, so no compound limits their chemical potentials. The Fermi level is in the middle of HSE06's gap, and each method has its own lowest charge there. The elements have r²SCAN's structures and magnetic orders in each method, but for weak moments and moves worth under 0.05 eV, and any change that r²SCAN found in a larger supercell is added in each. Unless it's noted otherwise, the r²SCAN and rev-vdW-DF2 values are VASP's, shifted by our DFT code's difference from it on single points in r²SCAN. The HSE06 value comes from the same code and supercells as its levels, with no dispersion forces. The rev-vdW-DF2 value comes from single points in VASP on r²SCAN's structures and spins, at each charge within 0.5 eV of the lowest in r²SCAN. HSE06's and rev-vdW-DF2's formation energies haven't been checked against measurements.", "r²SCAN": {"program": "VASP, shifted towards our DFT code", "charge": 3, "energy_eV": -2.07}, "HSE06": {"program": "our DFT code", "charge": 3, "energy_eV": -3.02, "by_charge_with_fermi_level_at_valence_band_top_eV": {"+3": -8.46, "+2": -5.81, "+1": -2.83}}, "rev-vdW-DF2": {"program": "VASP, shifted towards our DFT code", "charge": 3, "energy_eV": -1.48}, "agreement": {"on_the_sign": "they agree", "spread_eV": 1.54, "spread_as_percent_of_the_mean_size": 70}}, "explaining_quantities": {"about": "These are for the first supercell, and the charges that came out stable, except those whose energy is only an estimate. Each functional relaxes from the last one's structure, and stops once it's predicted to gain under 8 meV more (16 in r²SCAN, after its first step), so distances may be a few hundredths of an Å off its own minimum, or still the last one's. One k-point can split bonds that should be equal, by as much as 6% for a soft centre in a narrow gap, and so a splitting of that size doesn't show a real distortion. A guest's move off its site may be false too. Orbitals are Kohn–Sham ones at the supercell's one k-point, which misses the band edges, and count from that functional's own valence-band top with no correction for the cell's charge, so they aren't transition levels. The nearest atoms needn't all be bonded.", "host_band_edges_on_r²SCAN's_structure_with_the_mean_potentials_aligned": {"r²SCAN": {"valence_band_top_eV": 0.0, "conduction_band_bottom_eV": 2.16}, "HSE06": {"valence_band_top_eV": -0.56, "conduction_band_bottom_eV": 3.07}}, "host_static_permittivity_in_r²SCAN_principal_values": [28.2, 28.2, 28.2], "r²SCAN": {"moments_and_shares": "within VASP's atomic spheres", "by_charge": {"+3": {"nearest_atoms_Å": {"O": [1.37, 1.37, 1.38], "Ce": [2.45]}, "largest_move_of_a_host_atom_Å": 0.81, "the_cell's_moment_μB": 0, "highest_filled_orbital": {"eV": -0.13, "percent_on_the_guest": 0}, "lowest_empty_orbital": {"eV": 2.17, "percent_on_the_guest": 0}}, "+2": {"nearest_atoms_Å": {"O": [1.37, 1.37, 1.38], "Ce": [2.42]}, "largest_move_of_a_host_atom_Å": 0.82, "percent_of_the_trapped_carrier_on_the_guest": 0}}}, "HSE06": {"moments_and_shares": "Hirshfeld's and Voronoi's, in our DFT code", "by_charge": {"+3": {"nearest_atoms_Å": {"O": [1.36, 1.37, 1.37], "Ce": [2.46]}, "largest_move_of_a_host_atom_Å": 0.82, "the_cell's_moment_μB": 0, "highest_filled_orbital": {"eV": -0.18, "percent_on_the_guest": 0}, "lowest_empty_orbital": {"eV": 3.71, "percent_on_the_guest": 0}}, "+2": {"nearest_atoms_Å": {"O": [1.36, 1.36, 1.37], "Ce": [2.47]}, "largest_move_of_a_host_atom_Å": 0.83, "the_cell's_moment_μB": 1, "moment_on_the_guest_μB": 0.0, "highest_filled_orbital": {"eV": 2.79, "percent_on_the_guest": 0}, "lowest_empty_orbital": {"eV": 3.75, "percent_on_the_guest": 1}}, "+1": {"nearest_atoms_Å": {"O": [1.35, 1.36, 1.37], "Ce": [2.47]}, "largest_move_of_a_host_atom_Å": 0.83, "the_cell's_moment_μB": 2, "moment_on_the_guest_μB": 0.0, "highest_filled_orbital": {"eV": 2.73, "percent_on_the_guest": 0}, "lowest_empty_orbital": {"eV": 3.75, "percent_on_the_guest": 0}}}}, "DD-RSH-CAM": {"moments_and_shares": "Hirshfeld's and Voronoi's, in our DFT code", "by_charge": {"+3": {"nearest_atoms_Å": {"O": [1.35, 1.36, 1.36], "Ce": [2.46]}, "largest_move_of_a_host_atom_Å": 0.84, "the_cell's_moment_μB": 0, "highest_filled_orbital": {"eV": -0.21, "percent_on_the_guest": 0}, "lowest_empty_orbital": {"eV": 5.17, "percent_on_the_guest": 2}}, "+2": {"nearest_atoms_Å": {"O": [1.35, 1.35, 1.36], "Ce": [2.47]}, "largest_move_of_a_host_atom_Å": 0.84, "the_cell's_moment_μB": 1, "moment_on_the_guest_μB": 0.0, "highest_filled_orbital": {"eV": 1.85, "percent_on_the_guest": 0}, "lowest_empty_orbital": {"eV": 5.21, "percent_on_the_guest": 2}}, "+1": {"nearest_atoms_Å": {"O": [1.34, 1.35, 1.36], "Ce": [2.49]}, "largest_move_of_a_host_atom_Å": 0.85, "the_cell's_moment_μB": 2, "moment_on_the_guest_μB": 0.0, "highest_filled_orbital": {"eV": 1.76, "percent_on_the_guest": 0}, "lowest_empty_orbital": {"eV": 5.19, "percent_on_the_guest": 2}}}}}, "structure": {"host": {"relaxed_in": "r²SCAN", "relaxed_by": "our DFT code", "cell": {"a": 5.438}, "sites": [["Ce", "4a", 0, 0, 0], ["O", "8c", 0.25, 0.25, 0.25]], "starting_structure": "a measured one from the Crystallography Open Database"}, "defect_in_r²SCAN": {"supercell_vectors_Å": [[-2.719, 5.438, 8.156], [8.156, 5.438, 2.719], [-8.156, 5.438, -2.719]], "the_16_nearest_atoms_from_the_guest_by_charge_Å": {"+3": [["O", -0.97, 0.21, 0.94], ["O", -0.42, 0.08, -1.31], ["O", 1.3, 0.12, 0.45], ["Ce", 0.68, 2.24, -0.74], ["O", -0.85, -2.37, 0.81], ["Ce", 0.52, -1.15, 2.37], ["Ce", -2.38, -1.13, -0.55], ["O", 1.99, 0.55, -2.0], ["O", 1.9, -2.38, 0.87], ["O", -0.91, -2.38, -1.95], ["O", -0.82, 3.11, 0.73], ["Ce", 3.23, -0.98, -0.6], ["Ce", 0.57, -1.0, -3.29], ["O", 1.85, -2.25, -1.91], ["Ce", -2.25, 1.8, 2.16], ["O", -0.84, 0.37, 3.54]], "+2": [["O", -0.96, 0.25, 0.94], ["O", -0.44, 0.06, -1.3], ["O", 1.29, 0.1, 0.46], ["Ce", 0.61, 2.24, -0.69], ["O", -0.88, -2.35, 0.82], ["Ce", 0.48, -1.14, 2.38], ["Ce", -2.39, -1.11, -0.54], ["O", 2.0, 0.47, -2.02], ["O", 1.87, -2.39, 0.9], ["O", -0.93, -2.38, -1.95], ["O", -0.89, 3.16, 0.8], ["Ce", 3.2, -0.98, -0.59], ["Ce", 0.56, -0.99, -3.26], ["O", 1.83, -2.27, -1.88], ["Ce", -2.26, 1.8, 2.18], ["O", -0.86, 0.36, 3.56]]}}}, "notes": {"on all the methods": ["Charges from +3 to −1 were calculated, in a supercell of 60 atoms whose images lie 10.2 Å apart. There, at one mean-value k-point, away from Γ, VASP relaxed 50 defect structures with PBEsol, and then, with r²SCAN, the best at each charge that the defect held. A relaxation stops, often at its first step in the second functional, once it is predicted to gain under 4 meV more in the first or 8 meV in the second (16 after its first step), and that gain is counted. One that runs out of steps may have up to 50 meV left. The size correction (after Kumagai and Oba) uses a static permittivity of 28. Of the structures in PBEsol, 24 began from random places, at charges of +3 and 0, and five of these came to no usable end. Where PBEsol left other forms near the best there, the lowest few were relaxed in r²SCAN too. Last, five in PBEsol began from the best structure of a nearby charge. That stage found no clearly lower state that is counted.", "Much of the conduction-band bottom lies on Ce, whose 4f levels r²SCAN misplaces, so the defect's levels are less sure than usual.", "Only its likeliest places and some random ones were calculated, so a lower one may have been missed.", "A guest that takes a host atom's site, and leaves that atom between the others, can count as this defect too, but the search often misses such forms. The values aren't compared with those of the two as separate defects, which may cost less.", "Only the nearest neighbours are listed, so longer bonds may be left out.", "Every value leaves out spin–orbit coupling, which in r²SCAN narrows the host's gap by 0.07 eV (3%).", "The host was relaxed with its symmetry kept. On a coarser k-mesh that both codes took, VASP's gap with the supercell's PAW files differs from our DFT code's in HSE06 by −0.149 eV (−4.1%), and in DD-RSH-CAM by −0.248 eV (−4.8%). The conduction-band bottom is set by our DFT code's gap, so depths below it from VASP's cells would change by as much against VASP's own.", "DD-RSH-CAM's share of exact exchange comes from the electronic permittivity in r²SCAN, and wasn't made self-consistent. Fitted to the screening in the random-phase approximation on r²SCAN's bands, its inverse range is 1.46 Å⁻¹.", "The search can still miss a lower structure. In 91 settled defects of a random sample, twelve further random starting structures at each charge that they held lowered the least energy at some Fermi level by over 0.1 eV in 11, in r²SCAN's first supercell. The median of those falls was 0.4 eV (17% of the gap), and the largest 1.9 eV. Counting unstable charges too, 27 of 424 states fell by over 0.1 eV. This record's values include no such further random structures.", "To scale any error here, 0.1 eV is 2.8% of this crystal's gap in HSE06. The tests and other runs of ours that the methods' notes cite mostly used earlier builds of the programs."], "on r²SCAN": ["Aligned by the mean electrostatic potential, HSE06's valence-band top lies 0.56 eV below r²SCAN's, and its conduction-band bottom 0.91 eV above r²SCAN's, whose gap is 2.16 eV with the supercell's settings. Unless it is said below, a deep level stays put while those edges move, so its depth changes by that edge's shift.", "With r²SCAN, VASP also relaxed the states that are stable or nearly so in a larger supercell, of 117 atoms whose images lie 12.8 Å apart, and corrected them likewise. That changed their energies by −0.08 eV at +3 and −0.14 eV at +2 with the electron trapped. The results include those changes, while the structures and the relaxation that follows a capture are the first cell's. Any other charge takes the change of the nearest one that was repeated without a trapped carrier. Counting from the valence-band top, the first cell alone gave (+3/+2) at 2.98 eV; (+2/+1) not settled; (+1/0) not settled.", "At the level (+3/+2) the electron is localised on a single Ce (one with 8 O neighbours). Its energy is taken from the orbital that it fills, in the distorted cell with that orbital empty, since r²SCAN would spread it out, and moves with the conduction-band bottom from r²SCAN to HSE06. The level (+2/+1) isn't given: a further electron may well be held like the one before it, but this method can't show how deeply. It isn't known whether the defect can turn negative.", "At a charge of +3, it has 3 O at 1.37 Å, and 2 O atoms have moved 0.7 to 0.8 Å towards it. At a charge of +2 the defect has the localised electron. 92% of its orbital is on one Ce. The Ce's 8 bonds to O, of 2.10 to 3.11 Å, change by between −0.10 and +0.14 Å.", "At a charge of +2 the defect can capture a hole from the valence-band top, which frees 2.91 eV. The atoms then move, by 1.4 amu^½ Å in mass-weighted distance, and give 0.63 eV to phonons, so the emission peaks at 2.28 eV. Of that relaxation, 0.30 eV is the correction for the cell's size, mostly for the ions' polarisation beyond it. The motion and its forces are only those within the cell. By the forces that set off that motion, the phonons' mean energy is 66 meV, and so the Huang–Rhys factor is 9.5. That makes the band 0.48 eV wide at half its height in the cold, and 0.52 eV at 300 K. The two states' parabolas cross 2.1 eV up, which is the classical barrier to capture without light. Any error in HSE06's gap passes into these energies. Stiff modes rule the phonons' mean energy, so the Huang–Rhys factor is a lower bound. In our tests of an earlier version of this method in GaN, emission peaks were 0.15 to 0.9 eV too low, or 4 to 26% of its gap.", "These further numbers aren't settled. States at a charge of +1 and 0 aren't counted, since this method can't put a further, loosely held electron on the same footing as the trapped first one. If they are counted, then by r²SCAN's own states, at +3, +2, +1, 0 and −1, without the trapped one, the metastable (+1/0) lies 0.94 eV below the conduction-band bottom, (+3/0) lies 0.32 eV below the conduction-band bottom and (+2/+1) lies 0.12 eV inside the conduction band. A carrier in a wide orbital is counted from its band edge there, and moves with it from r²SCAN to HSE06. The energy of so spread an electron depends on the cell. At its one k-point, the perfect crystal's lowest empty level lies 0.05 eV above the conduction-band bottom.", "By this method an electron also traps itself in the perfect crystal, by 0.25 eV, so no more than the rest of its depth binds it to the defect. Whether a charge more negative than +1 is stable isn't known, since that turns on an energy that this method can't give.", "These numbers aren't settled, and are only for information. With the Fermi level at the valence-band top, the formation energy came out at −1.15 eV or less at a charge of +1 and 2.43 eV or less at 0. A bound isn't a run's energy, but that of the next charge with a weakly bound carrier added.", "HSE06 often makes so wide a gap too narrow, by a few tenths of an eV or, in the widest, by over 2 eV, so levels may lie further from one edge or both than is given, and one just inside the true gap may be missed. The edges' error also passes into the formation energies of charged states, and of those with a shallow or localised carrier.", "The formation energies count from the elements at 0 K, and not from a real growth, since a compound that limits that is held out so that predictions can be checked on it. So they don't tell how readily the defect forms, and may be below zero."], "on HSE06": ["Our DFT code then relaxed the perfect cell and eight of the defect's structures in HSE06, on the same lattice. The perfect cell's atoms hardly moved. The valence-band top is the perfect cell's highest level, moved by HSE06's step from its k-point to the true top, and the gap of 3.6 eV is HSE06's by our DFT code.", "At each structure's end our DFT code searched for a lower electronic state, with the net spin free. The atoms were held in that search, so it can miss a state that is lower only once they have moved. At a charge of +1 the state that counts is that search's, with two unpaired electrons, and lies 1.30 eV below the state with no net spin from which the search began, which is part of its gain on relaxing. At a charge of −1 the state that counts is that search's, with opposed moments and no net spin, and lies 1.15 eV below the state with no net spin from which the search began, which is part of its gain on relaxing.", "At a charge of +1 the defect was also relaxed from the structure and spin that it has in DD-RSH-CAM, which gave no clearly lower state that it holds tightly. At a charge of −1 the defect was also relaxed from the structure and spin that it has in DD-RSH-CAM, which gave no clearly lower state that it holds tightly.", "With r²SCAN, VASP also relaxed the states that are stable or nearly so in a larger supercell, of 117 atoms whose images lie 12.8 Å apart, and corrected them likewise. That changed their energies by −0.08 eV at +3 and −0.14 eV at +2. HSE06 wasn't run in that cell, and its energies at those charges are given the same changes. Any other charge takes the change of the nearest one that was repeated without a trapped carrier. Where its own electron is spread and not trapped, that state takes the change of the one without it.", "As the Fermi level rises through the gap, the defect's charge goes from +3 to +2, then +1, then 0. (+3/+2) lies 2.65 eV above the valence-band top and 0.98 eV below the conduction-band bottom. (+2/+1) lies 2.98 eV above the valence-band top and 0.65 eV below the conduction-band bottom. (+1/0) isn't settled: at a charge of 0, a further electron may well be held like the one before it, but this method can't show by how much. It isn't known whether the defect can turn negative.", "Counting from the valence-band top, the study from r²SCAN's energies, in the same gap, has (+3/+2) at 2.91 eV; (+2/+1) not settled; (+1/0) not settled. That study's energy at a charge of +2 isn't plain r²SCAN's, whose self-interaction tends to spread a carrier. The trapped electron's energy is taken from its orbital, as calculated in the same structure without that carrier. Not all of that study's levels are settled.", "At a charge of +3, it has 3 O at 1.36 Å, and 2 O atoms have moved 0.7 to 0.8 Å towards it. At a charge of +2, with one unpaired electron and 92% of the atoms' spin on one Ce, it has 3 O at 1.36 Å, and 2 O atoms have moved 0.7 to 0.8 Å towards it. At a charge of +1, with two unpaired electrons and 93% of the atoms' spin on two Ce, it has 3 O at 1.36 Å, and 2 O atoms have moved 0.7 to 0.8 Å towards it.", "The defect's own relaxation in HSE06 gained 0.06 eV at +3, 0.47 eV at +2, 1.37 eV at +1, 0.33 eV at 0 and 1.37 eV at −1. With self-interaction taken out, the study in r²SCAN traps an electron 0.72 eV from the conduction-band bottom, at a charge of +2. Methods can differ by half an eV or more on such a carrier, even on one structure.", "At a charge of +2 the defect can capture a hole from the valence-band top, which frees 2.65 eV. The atoms then move, by 4.7 amu^½ Å in mass-weighted distance, and give 0.76 eV to phonons, so the emission peaks at 1.89 eV. Of that relaxation, 0.24 eV is the correction for the cell's size, mostly for the ions' polarisation beyond it. The motion and its forces are only those within the cell. By the forces that set off that motion, the phonons' mean energy is 70 meV. That makes the band 0.54 eV wide at half its height in the cold, and 0.58 eV at 300 K. The two states' parabolas cross 1.2 eV up, which is the classical barrier to capture without light. Any error in HSE06's gap passes into these energies. The two charges' structures weren't found in matching places and orientations, and copies that are alike in the crystal can differ in energy in this supercell at its one k-point. So the final state was relaxed again from its copy nearest the initial structure, and ended 0.07 eV lower. The relaxation above is to the state as first found, and is unsure by at least that difference, which is 9% of it. Stiff modes rule the phonons' mean energy, and far softer ones the atoms' motion, so that Huang–Rhys factor can't be trusted. This hybrid's light, as it's calculated here, wasn't checked against measurement.", "These further numbers aren't settled. By HSE06's own states, at +3, +2, +1, 0 and −1, (+1/0) lies 1.97 eV inside the conduction band.", "HSE06 often makes so wide a gap too narrow, by a few tenths of an eV or, in the widest, by over 2 eV, so levels may lie further from one edge or both than is given, and one just inside the true gap may be missed."], "on DD-RSH-CAM": ["Our DFT code then relaxed the perfect cell and seven of the defect's structures in DD-RSH-CAM, on the same lattice. The perfect cell's atoms hardly moved. The valence-band top is the perfect cell's highest level, moved by DD-RSH-CAM's step from its k-point to the true top, and the gap of 5.1 eV is DD-RSH-CAM's by our DFT code. DD-RSH-CAM's share of exact exchange falls from 100% at short range to 15% at long range, which is the inverse of the crystal's electronic permittivity, and is half way between at 0.3 Å. Where a band edge is made of f levels, DD-RSH-CAM's gap can be far too wide. In our tests of CeO₂ and ThO₂, whose f shells are empty, it is 5.0 and 7.3 eV, where HSE06 gives 3.6 and 6.1.", "At each structure's end our DFT code searched for a lower electronic state, with the net spin free. The atoms were held in that search, so it can miss a state that is lower only once they have moved. At a charge of −1 the state that counts is that search's, with opposed moments and no net spin, and lies 1.68 eV below the state with no net spin from which the search began, which is part of its gain on relaxing.", "At a charge of +1 the defect was also relaxed from the structure and spin that it has in HSE06, which gave the state that counts, whose gain on relaxing is from there.", "With r²SCAN, VASP also relaxed the states that are stable or nearly so in a larger supercell, of 117 atoms whose images lie 12.8 Å apart, and corrected them likewise. That changed their energies by −0.08 eV at +3 and −0.14 eV at +2. DD-RSH-CAM wasn't run in that cell, and its energies at those charges are given the same changes. Any other charge takes the change of the nearest one that was repeated without a trapped carrier. Where its own electron is spread and not trapped, that state takes the change of the one without it.", "As the Fermi level rises through the gap, the defect's charge goes from +3 to +2, then +1, then 0. (+3/+2) lies 3.00 eV above the valence-band top and 2.13 eV below the conduction-band bottom. (+2/+1) lies 3.40 eV above the valence-band top and 1.74 eV below the conduction-band bottom. (+1/0) isn't settled: at a charge of 0, a further electron may well be held like the one before it, but this method can't show by how much. It isn't known whether the defect can turn negative.", "Counting from the valence-band top, the study from r²SCAN's energies, in HSE06's gap of 3.6 eV, has (+3/+2) at 2.91 eV; (+2/+1) not settled; (+1/0) not settled. That puts (+3/+2) 0.72 eV below HSE06's conduction-band bottom. That study's energy at a charge of +2 isn't plain r²SCAN's, whose self-interaction tends to spread a carrier. The trapped electron's energy is taken from its orbital, as calculated in the same structure without that carrier. Not all of that study's levels are settled.", "At a charge of +3, it has 3 O at 1.36 Å, and 2 O atoms have moved 0.8 Å towards it. At a charge of +2, with one unpaired electron and 98% of the atoms' spin on one Ce, it has 3 O at 1.35 Å, and 2 O atoms have moved 0.7 to 0.8 Å towards it. At a charge of +1, with two unpaired electrons and 98% of the atoms' spin on two Ce, it has 3 O at 1.35 Å, and 2 O atoms have moved 0.8 Å towards it.", "At a charge of −1 it can rearrange, but the best such structure that was found misses being stable by 0.06 eV where it comes nearest: it has 2 O at 1.39 Å.", "The defect's own relaxation in DD-RSH-CAM gained 0.14 eV at +3, 0.86 eV at +2, 0.09 eV at +1, 0.79 eV at 0 and 2.71 eV at −1. With self-interaction taken out, the study in r²SCAN traps an electron 0.72 eV from the conduction-band bottom, at a charge of +2. Methods can differ by half an eV or more on such a carrier, even on one structure.", "At a charge of +2 the defect can capture a hole from the valence-band top, which frees 3.00 eV. The atoms then move, by 4.9 amu^½ Å in mass-weighted distance, and give 0.89 eV to phonons, so the emission peaks at 2.11 eV. Of that relaxation, 0.24 eV is the correction for the cell's size, mostly for the ions' polarisation beyond it. The motion and its forces are only those within the cell. By the forces that set off that motion, the phonons' mean energy is 73 meV. That makes the band 0.60 eV wide at half its height in the cold, and 0.64 eV at 300 K. The two states' parabolas cross 1.3 eV up, which is the classical barrier to capture without light. Any error in DD-RSH-CAM's gap passes into these energies. The two charges' structures weren't found in matching places and orientations, and copies that are alike in the crystal can differ in energy in this supercell at its one k-point. So the final state was relaxed again from its copy nearest the initial structure, and ended 0.14 eV lower. The relaxation above is to the state as first found, and is unsure by at least that difference, which is 15% of it. Stiff modes rule the phonons' mean energy, and far softer ones the atoms' motion, so that Huang–Rhys factor can't be trusted. This hybrid's light, as it's calculated here, wasn't checked against measurement.", "These further numbers aren't settled. By DD-RSH-CAM's own states, at +3, +2, +1, 0 and −1, (+1/0) lies 1.23 eV inside the conduction band."]}, "run_times": ["HSE06 single point, with a search for lower states, in our DFT code, 2 runs (60 to 61 atoms): 210 to 368 s each on 8 vCPUs (AMD EPYC).", "HSE06 relaxation, with a search for lower states, in our DFT code, 10 runs (60 to 61 atoms): 388 to 9,312 s each on 8 vCPUs (AMD EPYC, Intel Xeon).", "HSE06 band edges of the host in our DFT code (3 atoms): 9 s on 16 vCPUs (AMD EPYC).", "DD-RSH-CAM single point, with a search for lower states, in our DFT code, 2 runs (60 to 61 atoms): 305 to 804 s each on 8 vCPUs (AMD EPYC).", "DD-RSH-CAM relaxation, with a search for lower states, in our DFT code, 11 runs (60 to 61 atoms): 564 to 26,077 s each on 8 vCPUs (AMD EPYC, Intel Xeon).", "DD-RSH-CAM band edges of the host in our DFT code (3 atoms): 10 s on 16 vCPUs (AMD EPYC).", "HSE06 single point of a reference in our DFT code (12 atoms): 20 s on 8 vCPUs (AMD EPYC).", "r²SCAN single point, with a search for lower states, in our DFT code, 3 runs (60 to 61 atoms): 41 to 120 s each on 8 vCPUs (AMD EPYC, Intel Xeon).", "r²SCAN single point of a reference in our DFT code (12 atoms): 4 s on 8 vCPUs (AMD EPYC)."]}